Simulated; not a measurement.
{"formula": "Tl2BiGaO4", "space_group": "Pmn2_1", "property": "relaxed structure and formation energy", "method": {"name": "r²SCAN+rVV10", "program": "dft", "known_error": "On layered crystals in our tests, it missed measured formation enthalpies by 0.08 eV per atom and volumes by 1.9% on average. Its competing phases and elements may have used any of our builds. Put on one zero, their energies agreed within 0.13 meV per atom in nine of ten, but about one magnetic run in fifty ended in another state."}, "notes": ["A learned potential took the relaxation's first steps, and DFT finished it. No distortion of lower symmetry was looked for, except any that an order of spins or orbitals brings, so the crystal may be unstable against one.", "The values with spin–orbit coupling rest on a further run, with no atom moved. All the others leave it out. In our tests on four compounds of Pb, formation energies lay 0.12 eV per atom below measured enthalpies on average without the coupling, and 0.03 below with it.", "The hull is built from a list of measured and predicted phases of these elements, in the same method. Most of those were relaxed by a learned potential and then loosely by DFT, which in a few left the potential's cell as it was.", "Without spin–orbit coupling, which lowers free atoms of Tl, Pb, Bi and Po, the cohesive energy is too high.", "A label such as O1 counts that element's sites, in the structure's order.", "Our list of phases has no other structure of this formula, so none was compared.", "The gap in r²SCAN+rVV10 is typically 20 to 30% too narrow, by our tests.", "With spin–orbit coupling a gap in r²SCAN+rVV10 is usually too narrow, so it needn't be nearer the real one than the gap without."], "structure": {"cell": {"a": 7.617, "b": 7.716, "c": 5.149}, "sites": [["Tl", "4b", 0.2141, 0.1731, 0], ["Bi", "2a", 0, 0.6868, 0.0048], ["Ga", "2a", 0, 0.4096, 0.4824], ["O", "2a", 0, 0.4255, 0.1155], ["O", "2a", 0, 0.6424, 0.5937], ["O", "4b", 0.2038, 0.3045, 0.5761]], "relaxed_in": "r²SCAN+rVV10", "before_relaxation": {"source": "a calculated one from the Alexandria database", "space_group": "Pmn2_1", "cell": {"a": 7.702, "b": 8.33, "c": 5.329}, "sites": [["Tl", "4b", 0.2203, 0.1879, 0], ["Bi", "2a", 0, 0.6621, 0.0051], ["Ga", "2a", 0, 0.4053, 0.4872], ["O", "2a", 0, 0.4171, 0.1267], ["O", "2a", 0, 0.624, 0.5997], ["O", "4b", 0.2049, 0.3069, 0.5789]]}}, "values": {"formation_energy_eV_per_atom": -1.283, "energy_above_hull_meV_per_atom": 76, "cohesive_energy_eV_per_atom": 3.99, "band_gap_eV": 1.73, "gap_is_direct": false, "least_direct_gap_eV": 1.88, "density_g_per_cm3": 8.25, "volume_Å3_per_atom": 18.92, "magnetic_order": "none", "formation_energy_with_spin_orbit_eV_per_atom": -1.198, "band_gap_with_spin_orbit_eV": 1.63, "least_direct_gap_with_spin_orbit_eV": 1.82, "dimensions_of_bonding": 2, "is_polar": true, "nearest_neighbours_Å": {"Ga–O": 1.82, "Bi–O": 2.1, "Tl–O": 2.41}, "neighbours": {"Tl": "3 O (1 at 2.41, 1 at 2.61 and 1 at 2.65 Å) [TlO₃ trigonal pyramid; 1 more O at 3.14 Å]", "Bi": "4 O (1 at 2.10, 1 at 2.14 and 2 at 2.29 Å) [BiO₄, with angles of 89, 97, 99 and 161°]", "Ga": "4 O (2 at 1.82 and 2 at 1.89 Å) [GaO₄ tetrahedron, angles 104 to 117°]", "O1": "1 Ga at 1.89 Å, 1 Bi at 2.10 Å (Ga–O–Bi 109°) and 2 Tl at 2.61 Å", "O2": "1 Ga at 1.89 Å, 1 Bi at 2.14 Å (Ga–O–Bi 117°) and 2 Tl at 2.65 Å", "O3": "1 Ga at 1.82 Å, 1 Bi at 2.29 Å and 1 Tl at 2.41 Å"}, "shortest_distances_of_other_pairs_Å": {"Bi–Ga": 3.26, "Tl–Tl": 3.26, "Tl–Ga": 3.49, "Tl–Bi": 3.52}, "lowest_mixture_of_other_formulas": [{"formula": "TlBiO2", "space_group": "I-4", "share_of_atoms": 0.5, "formation_energy_eV_per_atom": -1.11, "structure_is_from": "our own calculations"}, {"formula": "TlGaO2", "space_group": "Ima2", "share_of_atoms": 0.5, "formation_energy_eV_per_atom": -1.607, "structure_is_from": "OQMD"}], "energy_above_that_mixture_meV_per_atom": 76}, "notes_on_the_results": {"notes": ["Through its 3 O, Tl shares corners with 2 Tl (Tl–O–Tl 77 to 111°), 3 Bi and 3 Ga. Through its 4 O, Bi shares corners with 6 Tl and 4 Ga. Through its 4 O, Ga shares corners with 6 Tl and 4 Bi.", "The strongest bonds, judged by their lengths, form layers, and the shortest contact between those is Tl–Tl at 3.75 Å.", "The formation energy is relative to hcp Tl, rhombohedral Bi, α-Ga and O₂ molecules.", "No moments survive from a start with parallel spins.", "The band gap is indirect, from the zone-boundary point k = (0, 0.5, 0) to the zone-boundary point k = (0, 0.5, 0.5). The least direct gap lies at the zone-boundary point k = (0, 0.5, 0). Here k is in the reciprocal axes of the conventional cell."]}, "run_times": {"relaxation_and_ground_state": ["The learned potential PET-MAD, first guess at the structure, which DFT may not use (16 atoms): 14 s on 4 vCPUs (Intel Xeon).", "r²SCAN+rVV10 single point, 2 runs (16 atoms): 13 s (24 k-points) and 23 s (45 k-points, spin-polarised) on 4 vCPUs (Intel Xeon).", "r²SCAN+rVV10 relaxation, 2 runs (16 atoms): 22 s (128 k-points, 2 steps) and 30 s (45 k-points, 10 steps) on 16 vCPUs (Intel Xeon).", "r²SCAN+rVV10 single point with band energies (16 atoms, 45 k-points, bands at 72 k-points): 13 s on 16 vCPUs (Intel Xeon).", "r²SCAN+rVV10 single point with band energies (16 atoms, 45 k-points, bands at 18 k-points): 26 s on 4 vCPUs (Intel Xeon).", "r²SCAN+rVV10+SOC single point with band energies, 2 runs (16 atoms, 24 k-points): 18 s (with a search for the band edges over many further k-points) and 47 s (bands at 14 k-points) on 16 vCPUs (Intel Xeon).", "Together these used 40 vCPU-minutes."]}}